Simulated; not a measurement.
{"material": "amorphous SiO₂/largely crystalline HfO₂ with an oxide layer of 50% Ce and 50% In", "family": "dipole layers between amorphous silica and largely crystalline hafnia", "design": {"dopant": "Ce", "codopant": "In", "share": 50}, "added_cations_1e14_per_cm2": {"Ce": 3.63, "In": 3.63}, "method": "Learned potentials made this structure. NEP89 quenched the two films, and PET-MAD relaxed them, and then, with every mass set to 25 u, melted the middle of the stack at 5000 K, held it at 3200 K for 4.5 ps, cooled it to 1400 K in 9 ps and then to 100 K, and relaxed it. r²SCAN at 500 eV (PAW, Γ point, dipole correction) then relaxed it for up to 12 steps, towards 0.12 eV/Å. Atoms tagged 0 stayed where the potentials put them, and those tagged 2 moved as one body. The undoped stacks' and crystalline oxides' values were calculated beforehand in the DFT code, with the same PAW files. A threshold shift is the vacuum step of a blank, which is the same stack with a layer of HfO₂, less this stack's.", "check_against_measurements": "This method missed its check: for six elements, differences between mean shifts were 0.32 V off, where 0.25 was allowed and predicting no change gives 0.44. That supports a large change's direction, and not its size. The other quantities are unchecked. No measured shift was compared for Ce. No measured shift was compared for In.", "limits": "There is no silicon channel, gate metal or fixed charge, and the layer was put at the interface by hand. The potentials have no explicit long-range electrostatics. PET-MAD's energies favour large dipoles more than r²SCAN's do, so it probably exaggerates differences between layers. The slab's free faces can set its gap. The melt's height is fixed by an assumed volume for each oxide, which the added thickness mostly repeats.", "note": "This is one small glass. Its step scatters from glass to glass by 0.6 to 1.2 V, depending on the layer, so only the mean of many is a prediction. A state's shares are as the DFT code divides it among the atoms, and another division would give other shares.", "zero_of_the_shifts": "The blank only adds HfO₂ to HfO₂, which should shift nothing, yet its vacuum step lies 0.26 ± 0.05 V from that of the stack with no layer, for an unknown cause. So the zero of these shifts is unsure by about that much, and those from the blank were mostly more negative than the measured ones.", "threshold_shift_of_all_cells_V": {"mean": -0.339, "standard_error": 0.061, "cells": 121, "mean_from_the_stack_with_no_layer": -0.083}, "r2SCAN": {"vacuum_step_hafnia_less_silica_eV": -0.995, "slab_gap_eV": 1.553, "highest_filled_state_shares": {"O": 0.94, "Si": 0.0, "Hf": 0.03, "Ce": 0.02, "In": 0.01}, "lowest_empty_state_shares": {"O": 0.04, "Si": 0.0, "Hf": 0.0, "Ce": 0.96, "In": 0.0}, "threshold_shift_V": -0.387, "largest_force_left_eV_per_angstrom": 0.057, "dopants": {"Ce": {"effective_coordination_number": 5.12, "oxygen_bond_angstrom": 2.228, "share_of_its_oxygens_on_Si": 0.26, "share_of_its_oxygens_on_Hf": 0.74}, "In": {"effective_coordination_number": 5.19, "oxygen_bond_angstrom": 2.146, "share_of_its_oxygens_on_Si": 0.28, "share_of_its_oxygens_on_Hf": 0.78}}, "Si_O_Si_bridges": 42, "oxygens_on_one_Si": 12, "O_O_bonds": 0}, "structure_from_the_learned_potentials": {"cell_angstrom": [10.5, 10.5, 29.0], "elements": "O O O O O O O O Si O Si O O O Si O Si O O Si O Si O O Si Si Si O O O Si O O O Si O Si O O O Si O O O O O O O O Si Si Si Si O Si O O O O Si O O Si O Si O Si O O O Si Si Hf O O Hf Hf O O O O Hf O O O O O Hf O Hf O O O O Hf O O Hf O Hf O Hf O O O O O O Hf O O O O Hf Hf Hf O Hf O O Hf O O O Hf O Hf O O O Hf Hf O O Hf O Hf O O O Hf O Hf O Ce O O Ce O O Ce O O O O In O O In O Ce O O O In In", "tags": "0010101011011011001010000001111001010101011010001010001011110011101010112121222212122121111211212112121222112222121121221121221221221121111212111111111111111111111111", "positions_angstrom": [[5.346, 7.885, 5.347], [6.791, 5.822, 5.748], [9.286, 7.621, 10.184], [0.037, 2.566, 6.563], [5.978, 3.512, 11.432], [3.437, 4.273, 7.982], [8.573, 4.63, 11.888], [1.665, 0.792, 5.595], [4.341, 0.136, 12.754], [8.361, 10.058, 10.101], [1.586, 2.216, 6.357], [7.268, 5.031, 9.753], [1.102, 0.708, 10.812], [2.336, 8.826, 7.094], [8.132, 0.928, 9.275], [1.606, 3.074, 9.722], [7.77, 0.373, 6.196], [4.191, 5.452, 5.724], [5.154, 1.003, 11.647], [1.474, 7.513, 7.57], [3.823, 1.12, 13.938], [8.383, 5.905, 6.017], [7.542, 0.557, 7.792], [5.347, 9.317, 7.544], [9.937, 8.491, 5.807], [5.214, 8.133, 8.658], [2.143, 9.734, 5.733], [0.898, 0.326, 16.199], [3.079, 9.912, 12.002], [0.873, 8.615, 11.47], [1.465, 10.064, 11.924], [5.153, 6.782, 7.743], [8.458, 3.424, 7.883], [0.944, 6.097, 18.626], [2.932, 2.97, 8.797], [9.59, 1.708, 9.498], [5.375, 6.476, 6.146], [7.178, 8.32, 11.735], [8.534, 5.994, 7.643], [4.294, 8.167, 9.944], [9.028, 3.075, 6.385], [10.353, 3.037, 14.821], [9.915, 4.754, 9.526], [8.937, 9.77, 5.897], [0.339, 5.994, 11.519], [9.098, 7.178, 5.271], [3.725, 9.862, 5.292], [1.899, 6.135, 6.79], [6.904, 1.782, 9.874], [8.52, 4.809, 8.753], [7.903, 8.513, 10.296], [2.922, 4.879, 6.551], [5.168, 9.394, 5.915], [10.449, 7.977, 7.262], [0.446, 2.092, 10.343], [0.84, 8.941, 5.028], [6.801, 8.086, 9.209], [0.037, 3.148, 11.563], [5.887, 0.862, 16.235], [3.328, 5.3, 13.56], [6.382, 10.398, 5.482], [2.355, 1.893, 7.744], [0.366, 7.404, 10.529], [4.241, 2.472, 9.646], [2.273, 6.284, 16.092], [8.192, 1.866, 5.688], [5.527, 2.181, 10.62], [2.261, 3.598, 5.76], [1.331, 7.249, 9.209], [8.988, 4.465, 5.533], [10.01, 4.621, 11.116], [7.001, 4.754, 11.343], [3.872, 2.568, 23.546], [6.378, 7.133, 14.834], [2.584, 4.321, 23.916], [9.667, 9.717, 16.124], [1.207, 4.319, 22.447], [0.085, 9.57, 22.15], [7.865, 6.063, 21.956], [7.859, 9.564, 21.955], [2.626, 4.897, 16.864], [3.869, 9.568, 23.547], [8.652, 0.806, 15.735], [5.338, 6.068, 22.149], [5.023, 7.818, 23.968], [5.627, 2.663, 18.258], [2.611, 9.568, 21.964], [1.745, 0.891, 18.071], [8.82, 7.899, 19.912], [8.42, 2.782, 15.476], [5.494, 0.832, 20.29], [7.829, 7.816, 23.908], [2.994, 9.947, 18.809], [0.777, 4.197, 20.358], [1.206, 7.82, 22.448], [0.768, 7.975, 20.408], [2.578, 0.818, 23.918], [4.671, 9.442, 19.943], [5.832, 9.4, 18.38], [3.875, 6.068, 23.544], [0.4, 9.534, 18.278], [6.458, 4.319, 22.442], [3.55, 7.637, 19.761], [10.27, 7.82, 23.972], [5.025, 4.318, 23.969], [2.581, 7.821, 23.92], [2.49, 7.646, 16.898], [8.796, 4.191, 19.801], [9.118, 9.568, 23.539], [2.615, 6.072, 21.963], [0.087, 2.57, 22.15], [5.334, 9.57, 22.152], [5.998, 4.306, 20.371], [9.12, 2.569, 23.54], [9.892, 2.542, 19.975], [1.912, 4.159, 18.604], [5.021, 0.819, 23.971], [6.464, 5.254, 14.514], [7.828, 0.82, 23.904], [10.268, 0.819, 23.968], [1.905, 8.073, 18.714], [8.318, 9.32, 17.524], [7.831, 4.321, 23.917], [8.544, 6.08, 18.128], [6.451, 0.82, 22.439], [7.861, 2.577, 21.956], [9.842, 9.612, 20.037], [0.09, 6.071, 22.155], [10.272, 4.317, 23.97], [8.159, 2.784, 17.436], [1.204, 0.819, 22.446], [9.119, 6.067, 23.542], [8.728, 0.828, 19.632], [8.48, 4.87, 14.797], [6.454, 7.82, 22.438], [6.005, 7.853, 20.424], [4.64, 2.722, 19.952], [0.478, 2.597, 18.263], [6.39, 5.86, 12.332], [2.613, 2.566, 21.965], [4.832, 6.089, 20.033], [5.335, 2.57, 22.151], [9.762, 6.035, 19.755], [2.907, 2.279, 19.05], [4.952, 2.607, 15.707], [5.826, 6.175, 18.369], [3.098, 6.439, 14.71], [10.471, 5.14, 14.1], [0.673, 6.223, 15.662], [3.574, 6.118, 12.2], [1.66, 1.694, 14.651], [6.161, 4.425, 16.298], [4.598, 4.409, 14.08], [6.776, 2.792, 14.396], [0.934, 0.129, 13.333], [7.242, 7.736, 18.422], [2.007, 4.307, 13.613], [3.544, 4.591, 19.674], [7.134, 4.457, 18.26], [9.08, 8.72, 14.554], [7.042, 0.763, 17.963], [2.793, 1.939, 16.464], [0.757, 0.796, 20.304], [5.237, 9.317, 13.181], [7.212, 8.665, 13.812], [4.97, 7.564, 11.81]]}, "structure_after_r2SCAN": {"cell_angstrom": [10.5, 10.5, 29.0], "elements": "O O O O O O O O Si O Si O O O Si O Si O O Si O Si O O Si Si Si O O O Si O O O Si O Si O O O Si O O O O O O O O Si Si Si Si O Si O O O O Si O O Si O Si O Si O O O Si Si Hf O O Hf Hf O O O O Hf O O O O O Hf O Hf O O O O Hf O O Hf O Hf O Hf O O O O O O Hf O O O O Hf Hf Hf O Hf O O Hf O O O Hf O Hf O O O Hf Hf O O Hf O Hf O O O Hf O Hf O Ce O O Ce O O Ce O O O O In O O In O Ce O O O In In", "tags": "0010101011011011001010000001111001010101011010001010001011110011101010112121222212122121111211212112121222112222121121221121221221221121111212111111111111111111111111", "positions_angstrom": [[5.346, 7.885, 5.347], [6.791, 5.822, 5.748], [9.225, 7.629, 10.239], [0.037, 2.566, 6.563], [6.0, 3.541, 11.43], [3.437, 4.273, 7.982], [8.554, 4.706, 11.918], [1.665, 0.792, 5.595], [4.143, 0.349, 12.788], [8.381, 10.075, 10.091], [1.586, 2.216, 6.357], [7.266, 5.029, 9.735], [1.05, 0.735, 10.742], [2.336, 8.826, 7.094], [8.107, 0.939, 9.277], [1.593, 3.098, 9.709], [7.77, 0.373, 6.196], [4.191, 5.452, 5.724], [5.026, 1.151, 11.7], [1.474, 7.513, 7.57], [3.483, 1.376, 13.863], [8.383, 5.905, 6.017], [7.542, 0.557, 7.792], [5.347, 9.317, 7.544], [9.937, 8.491, 5.807], [5.214, 8.133, 8.658], [2.143, 9.734, 5.733], [0.433, 0.846, 16.157], [2.968, 10.007, 12.017], [0.792, 8.667, 11.474], [1.361, 10.132, 11.903], [5.153, 6.782, 7.743], [8.458, 3.424, 7.883], [0.52, 6.663, 18.63], [2.932, 2.97, 8.797], [9.538, 1.76, 9.496], [5.375, 6.476, 6.146], [7.114, 8.492, 11.781], [8.534, 5.994, 7.643], [4.29, 8.21, 9.94], [9.028, 3.075, 6.385], [10.04, 3.33, 14.721], [9.901, 4.753, 9.55], [8.937, 9.77, 5.897], [0.307, 6.039, 11.521], [9.098, 7.178, 5.271], [3.725, 9.862, 5.292], [1.899, 6.135, 6.79], [6.853, 1.739, 9.894], [8.52, 4.809, 8.753], [7.864, 8.558, 10.331], [2.922, 4.879, 6.551], [5.168, 9.394, 5.915], [10.449, 7.977, 7.262], [0.408, 2.134, 10.312], [0.84, 8.941, 5.028], [6.791, 8.091, 9.236], [0.022, 3.166, 11.564], [5.426, 1.434, 16.366], [3.062, 5.678, 13.597], [6.382, 10.398, 5.482], [2.355, 1.893, 7.744], [0.322, 7.44, 10.531], [4.242, 2.503, 9.632], [1.968, 6.745, 16.102], [8.192, 1.866, 5.688], [5.502, 2.229, 10.628], [2.261, 3.598, 5.76], [1.291, 7.271, 9.215], [8.988, 4.465, 5.533], [10.0, 4.652, 11.14], [6.981, 4.809, 11.32], [3.334, 3.156, 23.563], [6.052, 7.408, 14.479], [2.045, 4.909, 23.933], [9.282, 10.188, 16.394], [0.669, 4.908, 22.464], [-0.454, 10.158, 22.167], [7.326, 6.651, 21.973], [7.321, 10.153, 21.972], [2.282, 5.361, 16.909], [3.331, 10.156, 23.564], [8.153, 1.201, 16.001], [4.8, 6.657, 22.166], [4.485, 8.406, 23.985], [5.212, 3.28, 18.294], [2.073, 10.156, 21.981], [1.339, 1.466, 18.03], [8.384, 8.406, 20.131], [8.156, 3.157, 15.532], [5.028, 1.421, 20.286], [7.291, 8.405, 23.925], [2.572, 10.52, 18.788], [0.297, 4.797, 20.373], [0.668, 8.409, 22.465], [0.327, 8.57, 20.383], [2.04, 1.406, 23.935], [4.204, 10.032, 19.944], [5.42, 9.969, 18.42], [3.336, 6.656, 23.561], [0.047, 10.08, 18.241], [5.92, 4.908, 22.458], [3.101, 8.221, 19.804], [9.731, 8.409, 23.989], [4.487, 4.907, 23.986], [2.043, 8.409, 23.937], [2.152, 8.104, 16.924], [8.337, 4.774, 19.808], [8.579, 10.156, 23.556], [2.076, 6.66, 21.98], [-0.451, 3.158, 22.167], [4.795, 10.158, 22.168], [5.52, 4.891, 20.395], [8.581, 3.157, 23.557], [9.437, 3.115, 19.985], [1.46, 4.729, 18.643], [4.482, 1.407, 23.988], [6.213, 5.51, 14.414], [7.289, 1.409, 23.921], [9.73, 1.407, 23.985], [1.495, 8.612, 18.714], [8.067, 9.936, 18.01], [7.292, 4.91, 23.934], [8.139, 6.725, 18.182], [5.912, 1.408, 22.456], [7.323, 3.165, 21.973], [9.342, 10.162, 19.957], [-0.448, 6.659, 22.172], [9.734, 4.906, 23.987], [7.755, 3.372, 17.448], [0.666, 1.408, 22.463], [8.581, 6.655, 23.559], [8.242, 1.461, 19.726], [8.234, 5.253, 14.888], [5.915, 8.408, 22.455], [5.528, 8.429, 20.443], [4.186, 3.321, 19.976], [0.058, 3.161, 18.26], [6.301, 5.934, 12.218], [2.074, 3.154, 21.982], [4.369, 6.656, 20.051], [4.797, 3.158, 22.168], [9.357, 6.6, 19.814], [2.507, 2.858, 18.971], [4.531, 3.202, 15.912], [5.393, 6.747, 18.405], [2.837, 6.819, 14.744], [10.201, 5.461, 14.134], [0.386, 6.653, 15.625], [3.389, 6.465, 12.244], [1.374, 1.933, 14.503], [5.711, 5.03, 16.302], [4.299, 4.724, 14.073], [6.515, 3.273, 14.506], [0.761, 0.25, 13.267], [6.809, 8.311, 18.616], [1.733, 4.688, 13.658], [3.067, 5.159, 19.739], [6.739, 5.074, 18.23], [8.725, 9.122, 14.87], [6.614, 1.36, 18.082], [2.393, 2.352, 16.373], [0.266, 1.363, 20.291], [5.098, 9.608, 13.253], [7.026, 9.044, 13.835], [4.931, 7.754, 11.875]]}, "run_times": ["melt and quench of 2 cells with the learned potential PET-MAD, 64 runs (166 atoms): 2,064 to 6,425 s each on 4 vCPUs (AMD EPYC, Intel Xeon).", "r²SCAN relaxation, 127 runs (166 atoms): 439 to 4,465 s each on 16 vCPUs (AMD EPYC, Intel Xeon).", "HSE06 single point, 4 runs (166 atoms): 802 to 1,595 s each on 16 vCPUs (AMD EPYC, Intel Xeon).", "r²SCAN relaxation, with no result as it passed its time limit: 21,604 s on 16 vCPUs (AMD EPYC)."]}